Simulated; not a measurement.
{"formula": "Sr2CuNSe", "space_group": "P4/mmm", "property": "electric field gradients and quadrupole couplings", "method": {"name": "r²SCAN", "program": "dft", "known_error": "In our tests on 74 crystals, 83 quadrupole couplings of various elements lay typically 10% from the measured ones, and within 25% four times in five, though small ones can be far off."}, "notes": ["The gradients are for atoms at rest. Vzz is the tensor's principal value of largest size. A coupling is the size of eQVzz/h, for the isotope's tabulated quadrupole moment Q (Stone, IAEA, INDC(NDS)-0833, 2021).", "The remaining notes are on the crystal's structure and ground state.", "r²SCAN puts Cu's and Ag's filled d levels too high, so such a compound's gap is typically 0.6 to 1.1 eV too narrow, and can close."], "values": {"sites": {"Sr": {"Vzz_1e21_V_per_m2": -14.9, "asymmetry": 0.37, "isotope": "87Sr", "quadrupole_coupling_size_MHz": 110, "highest_NQR_line_MHz": 18.1}, "Cu": {"Vzz_1e21_V_per_m2": -9.52, "asymmetry": 0.0, "Vzz_axis": "along c (towards a neighbouring N)", "isotope": "63Cu", "quadrupole_coupling_size_MHz": 50.6, "highest_NQR_line_MHz": 25.3}, "N": {"Vzz_1e21_V_per_m2": 4.42, "asymmetry": 0.0, "isotope": "14N", "quadrupole_coupling_size_MHz": 2.18, "highest_NQR_line_MHz": 1.64}, "Se": {"Vzz_1e21_V_per_m2": -8.39, "asymmetry": 0.0}}}, "structure": {"cell": {"a": 5.295, "c": 3.774}, "sites": [["Sr", "2e", 0, 0.5, 0.5], ["Cu", "1a", 0, 0, 0], ["N", "1b", 0, 0, 0.5], ["Se", "1c", 0.5, 0.5, 0]], "relaxed_in": "r²SCAN", "starting_structure": "a calculated one from the Alexandria database"}, "ground_state": {"method": "r²SCAN", "program": "dft", "energy_above_hull_meV_per_atom": 98, "magnetic_order": "none"}, "notes_on_the_results": {"notes": ["By Löwdin's projections, Cu's d orbitals hold 9.61 electrons, and dxy + dx²−y² − (dxz + dyz)/2 − dz² is +0.26, with z along the axis of Vzz. These counts move charge from anions to cations, so they compare only between sites with like neighbours, and to about 0.03 electron. A positive imbalance makes Vzz more positive, but uneven p orbitals, which aren't counted, often outweigh it."]}, "run_times": {"this_property": ["r²SCAN single point with electric field gradients (5 atoms, 350 k-points): 10 s on 4 vCPUs (Intel Xeon).", "r²SCAN single point (5 atoms, 350 k-points): 13 s on 4 vCPUs (Intel Xeon).", "Together these used 92 vCPU-seconds."]}}